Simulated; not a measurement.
{"formula": "LaHgTc2O8", "space_group": "P-3m1", "property": "orbital make-up of the electronic states", "method": {"name": "r²SCAN+rVV10, with Löwdin's projections of the states", "program": "our DFT code", "known_error": "In our tests on 61 crystals, our DFT code and VASP agreed within 0.05 eV on a centre and 1 point on a share nine times in ten, but another choice of orbitals often changes a share by 10 to 60% of itself, and typically moves a centre by 0.1 eV, or by 0.3 for an early metal's d and 0.7 for a metal's p."}, "notes": ["Our DFT code projects the states on free atoms' orbitals, made orthogonal by Löwdin's method, and our own script averages over energy, so counts and shares are approximate.", "A shell's centre is the mean energy of the middle 80% of its filled states, over all its element's atoms, and its marks are the means around their 10% and 90% points. Its count includes its share of the bonds, so a formally empty shell has one too.", "What a shell has below the lowest energy that is counted, as in the 2s bands of N, O and F, is left out, so its count can be short.", "Energies are from the Fermi level, and states are counted down to −12 eV, or −17 for Hg 5d. A shell may have gaps between its marks, so its centre is a mean and needn't be a level. Weight in a distant band can pull a mark far out, and the centre too.", "Densities of states are of both spins, and are converged to about 5%, except beside narrow peaks and in dips. Those at the Fermi level are averaged over about 0.1 eV, so beside a steep edge they take in its tail.", "The rest of the states lies in shells that aren't named, such as most elements' outer s, or in no orbital, as between the atoms. Most metals' empty p shells aren't projected on, so their neighbours' counts and shares take in part of that weight.", "The d shell of La is wide enough to take in part of the neighbours' states, so its weight in the filled states and at the Fermi level can be too high.", "The f shell of La is empty in the free atom, so its count is mixed in from other states, and its weight in the filled states and at the Fermi level depends much on the projection.", "These states are calculated without spin–orbit coupling, which would split Hg 5d.", "The remaining notes are on the crystal's structure and ground state.", "Without a U, r²SCAN+rVV10 can turn an insulating oxide or halide with moments into a metal.", "r²SCAN+rVV10 can give a metal moments that are too large, or that the real one lacks, and can choose the wrong order."], "caution": "The crystal's structure or ground state is in some doubt; see the notes after the results.", "structure": {"cell": {"a": 6.416, "c": 7.077}, "sites": [["La", "1a", 0, 0, 0], ["Hg", "1b", 0, 0, 0.5], ["Tc", "2d", "1/3", "2/3", 0.2578], ["O", "2d", "1/3", "2/3", 0.4974], ["O", "6i", 0.1858, 0.8142, 0.1722]], "relaxed_in": "r²SCAN+rVV10", "starting_structure": "a calculated one from the Alexandria database"}, "values": {"filled_shells": {"La 5d": {"electrons_per_atom": 1.1, "centre_eV": -5.75, "lower_mark_eV": -8.0, "upper_mark_eV": -1.9}, "La 4f": {"electrons_per_atom": 0.2, "centre_eV": -5.03, "lower_mark_eV": -7.3, "upper_mark_eV": -2.9}, "Hg 5d": {"electrons_per_atom": 10.0, "centre_eV": -6.01, "lower_mark_eV": -6.2, "upper_mark_eV": -5.7}, "Tc 4d": {"electrons_per_atom": 4.3, "centre_eV": -7.31, "lower_mark_eV": -7.9, "upper_mark_eV": -4.8}, "O 2p": {"electrons_per_atom": 4.7, "centre_eV": -5.21, "lower_mark_eV": -7.6, "upper_mark_eV": -3.8}}, "states_at_the_fermi_level_per_eV_per_atom": 0.41, "mean_states_per_eV_per_atom_in_ranges_from_the_fermi_level": {"−1.5 to 0 eV": 0.055, "−0.3 to 0 eV": 0.26, "0 to 0.3 eV": 0.67, "0 to 1.5 eV": 0.39}, "shares_at_the_fermi_level_percent": {"Tc 4d": 47, "O 2p": 41, "La 5d": 7, "La 4f": 2, "the rest": 4}, "states_at_the_fermi_level_per_eV_per_atom_of_its_element": {"La 5d": 0.35, "La 4f": 0.08, "Hg 5d": 0.002, "Tc 4d": 1.15, "O 2p": 0.25}}, "ground_state": {"method": "r²SCAN+rVV10", "program": "our DFT code", "energy_above_hull_meV_per_atom": 138, "magnetic_order": "ferromagnetic"}, "notes_on_the_results": {"notes": ["Within 1.5 eV of the Fermi level the density of states, per eV and atom and averaged over about 0.1 eV, is highest (0.88) at +0.25 eV. It stays above half of that from +0.03 to +0.83 eV. Unaveraged, it is under 0.002, as in a gap or a very light band, from about −1.97 to −0.37 eV.", "The remaining notes are on the crystal's structure and ground state.", "The crystal's strongest bonds, judged by their lengths, formed layers before its relaxation, and now form a three-dimensional network.", "The Tc ions lie on a symmetry axis and, by a rough count from the net moment, may have their d level partly filled. Uniform strains that split it led to no clearly lower state, but no run started from a Jahn–Teller distortion that alternates from ion to ion. So r²SCAN+rVV10 could have missed a gap that needs such a distortion, or an order of the orbitals or charges.", "The ground state's Fermi level lies about 0.4 eV above a gap of about 1.6 eV, with 1 electron between them for every 12 atoms."]}, "run_times": {"this_property": ["Our DFT code, r²SCAN+rVV10 single point with density of states (12 atoms, 245 k-points, 1,440-point k-mesh for the density of states, spin-polarised): 70 s on 16 vCPUs (Intel Xeon)."]}}